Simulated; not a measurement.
{"formula": "CuCoF4", "space_group": "Cmmm", "property": "relaxed structure and formation energy", "method": {"name": "r²SCAN+U (U = 2.3 eV on Co)", "program": "dft", "known_error": "On oxides and halides with a U in our tests, it missed measured formation enthalpies by 0.03 eV per atom and volumes by 1% on average. Its competing phases and elements may have used any of our builds. Put on one zero, their energies agreed within 0.13 meV per atom in nine of ten, but about one magnetic run in fifty ended in another state."}, "notes": ["The hull is built from a list of measured and predicted phases of these elements, in the same method. Most of those were relaxed by a learned potential and then loosely by DFT, which in a few left the potential's cell as it was.", "The energies of the metals with a U, and of O₂, F₂ and Cl₂, each have a shift that is fitted to measured formation enthalpies.", "In our tests on fluorides of Cr and Co, the method favoured the metal's higher valence by about 0.2 eV per metal atom, which bears on the energy above the hull.", "A label such as F1 counts that element's sites, in the structure's order.", "The formation energy is relative to fcc Cu, Co's fitted energy and F₂'s fitted energy.", "Our list of phases has no other structure of this formula, so none was compared.", "r²SCAN+U can choose the wrong magnetic order, or give one to a crystal that really has none."], "caution": "Some of these results are doubtful; see the notes after them.", "structure": {"cell": {"a": 6.597, "b": 6.375, "c": 3.243}, "sites": [["Cu", "2a", 0, 0, 0], ["Co", "2c", 0.5, 0, 0.5], ["F", "4h", 0.2002, 0, 0.5], ["F", "4i", 0, 0.2969, 0]], "relaxed_in": "r²SCAN+U (U = 2.3 eV on Co)", "before_relaxation": {"source": "a calculated one from the Open Quantum Materials Database", "space_group": "Cmmm", "cell": {"a": 6.471, "b": 6.498, "c": 3.117}, "sites": [["Cu", "2a", 0, 0, 0], ["Co", "2c", 0.5, 0, 0.5], ["F", "4h", 0.2044, 0, 0.5], ["F", "4i", 0, 0.3045, 0]]}}, "values": {"formation_energy_eV_per_atom": -2.086, "energy_above_hull_meV_per_atom": 19, "band_gap_eV": 0.5, "gap_is_direct": true, "least_direct_gap_eV": 0.5, "density_g_per_cm3": 4.83, "volume_Å3_per_atom": 11.37, "magnetic_order": "ferrimagnetic", "kind_of_order_is_decided_in_this_method": true, "net_moment_μB_per_formula_unit": 2.0, "dimensions_of_bonding": 3, "is_polar": false, "nearest_neighbours_Å": {"Cu–F": 1.89, "Co–F": 1.98}, "neighbours": {"Cu": "6 F (2 at 1.89 and 4 at 2.09 Å) [CuF₆ octahedron, uneven bonds, angles 78 to 102°]", "Co": "6 F (2 at 1.98 and 4 at 2.08 Å) [CoF₆ octahedron, angles 77 to 103°]", "F1": "1 Co at 1.98 Å and 2 Cu at 2.09 Å", "F2": "1 Cu at 1.89 Å and 2 Co at 2.08 Å"}, "shortest_distances_of_other_pairs_Å": {"Cu–Cu": 3.24, "Co–Co": 3.24, "Cu–Co": 3.58}, "lowest_mixture_of_other_formulas": [{"formula": "CoF2", "space_group": "P4_2/mnm", "share_of_atoms": 0.5, "formation_energy_eV_per_atom": -2.363, "structure_is_from": "the Materials Project"}, {"formula": "CuF2", "space_group": "P2_1/c", "share_of_atoms": 0.5, "formation_energy_eV_per_atom": -1.847, "structure_is_from": "the Materials Project"}], "energy_above_that_mixture_meV_per_atom": 19}, "notes_on_the_results": {"notes": ["A learned potential took the relaxation's first steps, and DFT finished it. Its relaxation looked for no distortion of lower symmetry, except any that an order of spins or orbitals brings. A separate calculation of its harmonic phonons, in the same method, gave an imaginary mode. That may mean that the crystal would distort at 0 K, but in a metal or a magnet it can also be only an error of that calculation. These values are for the structure as given.", "Through its 6 F, Cu shares edges with 2 Cu, and corners with 8 Co. Through its 6 F, Co shares edges with 2 Co, and corners with 8 Cu.", "The relaxed crystal is itself among the listed phases, one from OQMD.", "Occupations of the d shells' natural orbitals, out of 1 for each spin, with U = 2.3 eV on Co: Co, majority 1.00 × 3, 0.99 × 2 and minority 1.00 × 2, 0.10, 0.07, 0.03.", "The electrons with a U may settle in several states, and this is the lowest that a search found in this cell.", "The band gap is direct, at the zone-boundary point k = (1, 0, 0). Both edges of the gap belong to the majority spin. The valence bands are as high at Γ, to within 0.01 eV. Here k is in the reciprocal axes of the conventional cell.", "The crystal has moments on Cu, which has no U, and in our tests on such compounds the gap in r²SCAN+U was typically a third of HSE06's."]}, "run_times": {"relaxation_and_ground_state": ["The learned potential PET-OMat, first guess at the structure, which DFT may not use (6 atoms): 10 s on 4 vCPUs (AMD EPYC).", "r²SCAN+U single point, 21 runs: from 5 s (6 atoms, 64 k-points, spin-polarised, light settings) to 19 s (12 atoms, 160 k-points, spin-polarised, light settings) on 4 vCPUs (AMD EPYC), summing to 3.5 min.", "r²SCAN+U single point, 6 runs (spin-polarised, light settings): from 10 s (12 atoms, 192 k-points) to 19 s (24 atoms, 96 k-points) on 16 vCPUs (AMD EPYC), summing to 97 s.", "r²SCAN+U search for the lowest filling of the orbitals, 2 runs (6 atoms, 54 k-points, spin-polarised, light settings): 5 to 14 s each on 4 vCPUs (AMD EPYC).", "r²SCAN+U relaxation (6 atoms, 250 k-points, spin-polarised, 6 steps): 12 s on 4 vCPUs (AMD EPYC).", "r²SCAN+U relaxation (6 atoms, 512 k-points, spin-polarised, 5 steps): 11 s on 16 vCPUs (AMD EPYC).", "r²SCAN+U single point with band energies (6 atoms, 512 k-points, bands at 274 k-points, spin-polarised): 10 s on 16 vCPUs (AMD EPYC).", "r²SCAN+U single point with band energies (6 atoms, 512 k-points, bands at 8 k-points, spin-polarised): 13 s on 4 vCPUs (AMD EPYC).", "Together these used 49 vCPU-minutes."]}}